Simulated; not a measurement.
{"formula": "Na3LiAg4F8", "space_group": "C2/m", "property": "Bader charges", "method": {"name": "r²SCAN, with Bader's analysis of the density", "program": "our DFT code", "known_error": "In our tests on over 100 crystals, our DFT code's and VASP's mean charges of an element differed by 0.01 e in the median, and by about 0.3 e at most, in perchlorates, where our DFT code's match a calculation with all the electrons."}, "notes": ["A Bader charge is not an oxidation state: in a salt it's usually smaller, and in an alloy it also counts how the atoms share the space.", "Our own script averages the atoms' charges, and gives any maximum of the density on a bond between two like atoms of a non-metal or metalloid to those atoms.", "The remaining notes are on the crystal's structure and ground state.", "r²SCAN puts Cu's and Ag's filled d levels too high, so such a compound's gap is typically 1 to 2 eV too narrow, and can close."], "structure": {"cell": {"a": 11.002, "b": 6.353, "c": 6.849, "beta": 121.6}, "sites": [["Na", "2a", 0, 0, 0], ["Na", "4e", 0.25, 0.25, 0], ["Li", "2b", 0, 0.5, 0], ["Ag", "2c", 0, 0, 0.5], ["Ag", "2d", 0, 0.5, 0.5], ["Ag", "4f", 0.25, 0.25, 0.5], ["F", "4i", 0.2384, 0, 0.2191], ["F", "4i", 0.2786, 0, 0.7946], ["F", "8j", 0.0106, 0.2589, 0.7871]], "relaxed_in": "r²SCAN", "starting_structure": "a calculated one from the Alexandria database"}, "values": {"mean_charges_e": {"Na": 0.89, "Li": 0.93, "Ag": 0.72, "F": -0.81}, "mean_basin_volumes_Å3": {"Na": 7.4, "Li": 3.3, "Ag": 17.4, "F": 13.6}}, "ground_state": {"method": "r²SCAN", "program": "our DFT code", "energy_above_hull_meV_per_atom": 26, "magnetic_order": "none"}, "run_times": {"this_property": ["Our DFT code, r²SCAN single point with Bader charges (16 atoms, 192 k-points): 11 s on 16 vCPUs (AMD EPYC)."]}}